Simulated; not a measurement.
{"formula": "Ce3CuSnS7", "space_group": "P6_3", "property": "Mössbauer parameters", "of": {"nucleus": "119Sn"}, "method": {"name": "r²SCAN", "program": "dft", "known_error": "In our tests its isomer shifts missed 27 measured ones by 0.12 mm/s on average, and its splittings were typically a quarter off, and too large for tin(II)."}, "notes": ["The parameters are for atoms at rest. Velocities are for the γ ray of 23.87 keV. The splitting has the sign of eQVzz, for the excited level's tabulated quadrupole moment Q of −132 mb (Stone, IAEA, INDC(NDS)-0833, 2021).", "The hyperfine field rests on the calculated magnetic order, leaves out its orbital and dipolar parts, and isn't given as a value. At Sb in Pd₂MnSb it was 15% too large (Phys. Rev. C 13, OSTI 7362589).", "The isomer shift is against CaSnO₃ or SnO₂, from the density at the nucleus by a straight line that is fitted to the measured shifts of 27 sites. How well it ranks similar crystals hasn't been tested.", "Spin–orbit coupling is left out, which can move the gradients at and beside Ce and Sn. In our tests it moved some heavy elements' by next to nothing, and Bi's in Bi₂Se₃ by over half.", "The gradients are those of the magnetic state, whose order, uneven filling of the orbitals or slight distortion can give a site a gradient or an asymmetry that the structure's symmetry forbids.", "The remaining notes are on the crystal's structure and ground state.", "r²SCAN leaves the 4f electron of trivalent Ce at the Fermi level, which can make an insulator a metal. A partly filled 4f shell has several states in r²SCAN, and a calculation can end in one that is up to 0.1 eV per atom above the lowest.", "r²SCAN can choose the wrong magnetic order, or give one to a crystal that really has none."], "caution": "The crystal's structure or ground state is in some doubt; see the notes after the results.", "structure": {"cell": {"a": 10.198, "c": 6.165}, "sites": [["Ce", "6c", 0.1392, 0.3579, 0], ["Cu", "2a", 0, 0, 0.0661], ["Sn", "2b", "1/3", "2/3", 0.4273], ["S", "2b", "1/3", "2/3", 0.8114], ["S", "6c", 0.089, 0.5713, 0.261], ["S", "6c", 0.0998, 0.2509, 0.5462]], "relaxed_in": "r²SCAN", "starting_structure": "a calculated one from the Materials Project"}, "values": {"sites": {"Sn": {"isomer_shift_mm_per_s": 1.34, "quadrupole_splitting_mm_per_s": 0.23, "Vzz_1e21_V_per_m2": -2.74, "asymmetry": 0, "Vzz_axis": "along c (towards a neighbouring S)", "contact_hyperfine_field_T": null}}}, "ground_state": {"method": "r²SCAN", "program": "dft", "energy_above_hull_meV_per_atom": 0, "magnetic_order": "ferromagnetic", "kind_of_order_is_decided_in_this_method": false}, "notes_on_the_results": {"notes": ["At Sn the calculation gives a contact hyperfine field of +6.7 T, counted as positive along the crystal's net spin moment.", "By Löwdin's projections, Sn's valence shell holds 1.15 s and 1.99 p electrons, of which the p orbital along the axis of Vzz holds 0.67 electrons, and the two across it 0.66 each on average. These counts move charge from anions to cations, so they compare only between sites with like neighbours, and to about 0.03 electron. In our tests an imbalance of under 0.2 electron followed the gradient poorly. In a few test crystals an s electron was worth about +3.6 mm/s of shift, and a p electron −0.4.", "The remaining notes are on the crystal's structure and ground state.", "The magnetic order is undecided, since the lowest states are too close to rank with confidence.", "Beside the open 4f shell of trivalent Ce, the gap in r²SCAN usually opens at the 4f levels, and one of this size was typically a third of HSE06's in our tests."]}, "run_times": {"this_property": ["r²SCAN single point with electric field gradients (24 atoms, 96 k-points, spin-polarised): 17 min on 16 vCPUs (AMD EPYC).", "r²SCAN single point (24 atoms, 96 k-points, spin-polarised): 15 min on 16 vCPUs (AMD EPYC).", "Together these used 8.5 vCPU-hours."]}}